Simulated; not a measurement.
{"formula": "Ag2Te", "space_group": "P2_1/c", "property": "a calculation that gave no result", "of": "the electronic and static permittivities, Born charges and optical vibrations at Γ", "method": {"name": "the dielectric response, starting from the crystal as relaxed in PBE0", "program": "our DFT code", "in_general": "Perturbation theory gives the electronic permittivity and, except in most magnets, the Born charges. Where it can't take the ground state's functional, another stands in. Harmonic vibrations give the ions' part. Against measurements, r²SCAN's electronic permittivity was typically 5% off (HSE06's 2%), at worst 31% high or 66% low, and the top frequency 3%. Across 120 crystals, r²SCAN's static permittivity was typically 4% off below 20, and 21% above. Our DFT code gives the electrons' response and force constants. A repeat uses VASP. Our own scripts take slopes where runs give only forces or Berry phases, impose symmetry and sum rules, find the modes, and apply Gonze and Lee's formulas."}, "notes": ["Its times may leave out other runs that it had begun."], "structure": {"cell": {"a": 8.053, "b": 4.506, "c": 9.065, "beta": 121.77}, "sites": [["Ag", "4e", 0.027, 0.1337, 0.1543], ["Ag", "4e", 0.3389, 0.6467, 0.3443], ["Te", "4e", 0.2683, 0.1533, 0.5254]], "relaxed_in": "PBE0", "starting_structure": "a measured one from the Crystallography Open Database"}, "notes_on_the_results": {"notes": ["The electrons, or their response, did not reach self-consistency."]}, "run_times": {"this_calculation": ["Our DFT code, PBE0 DFPT Γ-point phonons with their ground state, stopped by an error, 2 runs (12 atoms, 12 k-points): 1.7 to 5.4 min each on 16 vCPUs."]}}